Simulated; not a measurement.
{"formula": "SrGa2Si2O8", "space_group": "C2/c", "property": "point defect", "of": {"defect": "F on O's site", "site": ["O", "8f", 0.1356, 0.4568, 0.392]}, "method": {"name": "HSE06 supercell at one k-point, with the atoms held where r²SCAN left them after a search in PBEsol, and corrected for its size", "program": "VASP 6.6.1, with our DFT code for the band gap and the permittivities, and pydefect 0.10.1 for the correction"}, "notes": ["Only the nearest neighbours are listed, so longer bonds may be left out.", "The remaining notes are on the crystal's structure and ground state.", "A real form can lie above another if it is made at high pressure or temperature. DFT can also misrank two forms, as r²SCAN puts rutile above anatase, and hcp Co above bcc.", "The gap in r²SCAN is typically 20 to 30% too narrow, by our tests."], "caution": "Some of these results are doubtful; see the notes after them.", "values": {"host_band_gap_eV": 5.86, "stable_charges": [1, -1], "transition_levels": [{"charges": "+1/-1", "above_valence_band_eV": 4.59, "below_conduction_band_eV": 1.27}]}, "structure": {"cell": {"a": 13.253, "b": 13.169, "c": 8.504, "beta": 99.93}, "sites": [["Sr", "8f", 0.1842, 0.2463, 0.1993], ["Ga", "8f", 0.0799, 0.3735, 0.5242], ["Ga", "8f", 0.1301, 0.0713, 0.8804], ["Si", "8f", 0.0792, 0.1396, 0.508], ["Si", "8f", 0.1444, 0.4215, 0.9021], ["O", "8f", 0.0439, 0.1339, 0.9973], ["O", "8f", 0.059, 0.3743, 0.9977], ["O", "8f", 0.1076, 0.2503, 0.4405], ["O", "8f", 0.1189, 0.0647, 0.3795], ["O", "8f", 0.1356, 0.4568, 0.392], ["O", "8f", 0.1414, 0.1267, 0.6884], ["O", "8f", 0.1474, 0.3712, 0.729], ["O", "8f", 0.2503, 0.3751, 0.0061]], "relaxed_in": "r²SCAN", "starting_structure": "a measured one from the Crystallography Open Database"}, "ground_state": {"method": "r²SCAN", "program": "our DFT code", "energy_above_hull_meV_per_atom": 19, "magnetic_order": "none"}, "notes_on_the_results": {"notes": ["Charges from +1 to −1 were calculated, in a supercell of 104 atoms whose images lie 11.8 Å apart. There, at one mean-value k-point, away from Γ, VASP relaxed 14 defect structures with PBEsol, and then, with r²SCAN, the best at each charge that the defect held. A relaxation stops, often at its first step in the second functional, once it is predicted to gain under 4 meV more in the first or 8 meV in the second, and that gain is counted. One that runs out of steps may have up to 50 meV left. The size correction (after Kumagai and Oba) uses a static permittivity of 5.7 to 10.9 by axis. Of three sites it is on the one that is lowest at a charge of +1, by 0.07 and 0.23 eV in PBEsol. Its other charges were started only there, and on another site its levels may differ. Of the eight sites that O has, only three were calculated.", "VASP then ran HSE06 on three of the defect's structures and on the perfect cell, with the atoms held. Those are the states that were stable in r²SCAN or might become so, and the hybrid hasn't tested any other charge. The valence-band top is the perfect cell's highest level, moved by r²SCAN's step from its k-point to the true top, and the gap of 5.9 eV is HSE06's by our DFT code.", "As the Fermi level rises through the gap, the defect's charge goes from +1 to −1. (+1/−1) lies 4.59 eV above the valence-band top and 1.27 eV below the conduction-band bottom. It takes more than one electron at once (negative U), and there the charge 0 lies 0.33 eV higher.", "Counting from the valence-band top, the study from r²SCAN's energies, in the same gap, has (+1/−1) at 4.46 eV.", "At a charge of +1, it has 1 Si at 1.68 Å and 1 Ga at 2.01 Å, where O had 1 Si at 1.61 Å and 1 Ga at 1.82 Å. At a charge of −1, it has 1 Si at 1.76 Å, where O had 1 Si at 1.61 Å and 1 Ga at 1.82 Å (of which 1 Ga is now 2.84 Å away), and lies 1.4 Å off the site.", "At a charge of −1 at least one starting structure didn't settle, or rearranged the whole cell, and is left out.", "HSE06 often makes so wide a gap too narrow, by a few tenths of an eV or, in the widest, by over 2 eV, so levels may lie further from one edge or both than is given, and one just inside the true gap may be missed.", "The remaining notes are on the crystal's structure and ground state.", "The crystal lies 19 meV per atom above another structure of this formula, one from the Materials Project in space group P2_1/c."], "on_the_method": {"known_error": "Twenty donors' levels were 0.13 eV from measured ones on average, but the eight deeper than 0.1 eV were 0.3 off and the worst 1.2."}}, "run_times": {"this_property": ["Our DFT code, r²SCAN single point (52 atoms, 18 k-points): 10 s on 16 vCPUs (AMD EPYC).", "Our DFT code, HSE06 single point (52 atoms, 8 k-points): 2.1 min on 32 vCPUs (AMD EPYC).", "Our DFT code, r²SCAN single point with band energies (52 atoms, 36 k-points, bands at 4 k-points): 16 s on 16 vCPUs (AMD EPYC).", "Our DFT code, r²SCAN DFPT Γ-point phonons, permittivity and Born charges with their ground state (52 atoms, 18 k-points, further k-points of its own for the field's response): 3.8 min on 16 vCPUs (AMD EPYC).", "pydefect, finite-size charge corrections, 15 runs: 2 to 4 s each on 4 vCPUs, summing to 46 s.", "Its runs, timed or not, include those on the perfect crystal, and the semilocal search for the defect's structures."]}}